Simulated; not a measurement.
{"material": "amorphous Ga₅₈Sn₄₂ oxide", "family": "amorphous oxide semiconductors", "design": {"base": "Ga", "second": "Sn", "second_percent": 42, "third": null, "third_percent": 0, "fourth": null, "fourth_percent": 0}, "nominal_atomic_percent": {"Ga": 21.4, "O": 63.1, "Sn": 15.5}, "method": "One cell of this glass, which learned potentials quenched from the melt and DFT then relaxed. One cell's values scatter about the glass's. Springs kept the hot anions from pairing. So fast a quench leaves more disorder than a real glass has, and the composition may really crystallise or unmix. VASP then calculated the cells in r²SCAN+rVV10 at one k-point, without spin. A cell counts as relaxed if no force is over 0.15 eV/Å. A learned potential proposes how the ions follow a strain or a field, and directions in which it slides are pinned. That can leave one cell's modulus a fifth too high. The moduli are Voigt's averages, an upper bound. Neighbours are counted within 1.32 times the cation's usual distance to its three nearest anions, and their means are over the cations. The mean bond length averages each kind of bond's median. The formation energy is from the elements' crystals and molecules, whose runs had their own cutoff and k-meshes, with no correction. The electrons' responses are plain r²SCAN's. ε∞ is from our DFT code, by perturbation theory on a 3×3×3 mesh, with the cells as VASP had relaxed them. The ions' part of κ is VASP's, with Born charges from a finite field at one k-point. The spectrum is VASP's, of independent electrons on a 3×3×3 mesh, with the empty bands raised by HSE06's shift. Tauc's line is fitted where α is 30,000 to 200,000 per cm, and no gap is given where it ends well below the cells' lowest transitions. The index is at 633 nm, from our DFT code's ε∞, with that spectrum's dispersion.", "check_against_measurements": {"summary": "Against measurements on dense films and bulk glasses of oxides and oxynitrides, this method's mean error, and its root-mean-square error in a change, were: density 1% low and 5% (45 cases); Young's modulus 18% low and 21% (29 cases); index 1% high and 3% (34 cases); dielectric constant κ 3% low and 37% (76 cases); Tauc gap 13% low and 23% (31 cases, and 1 with no value). Over amorphous materials of all sorts, they were 1% high and 2% for 50 bond lengths, and 1% high and 13% for 53 coordination numbers. No formation energy or thermal conductivity was compared. Those cases had ε∞ from VASP's finite field at one k-point, so the index and κ with our DFT code's ε∞ haven't been compared with measurements.", "properties": {"density": {"bar": "met", "least_change_taken_as_resolved": "12%"}, "Young's modulus": {"bar": "missed, with an error in a change of 21% (23% among films), against a bar of 11% and 64% for predicting no change", "least_change_taken_as_resolved": "26%"}, "refractive index": {"bar": "missed, with an error in a change of 4.1% among films, against a bar of 3.5% and 19% for predicting no change", "least_change_taken_as_resolved": "7%"}, "dielectric constant κ": {"bar": "missed, with an error in a change of 37% (45% among films), against a bar of 15% and 90% for predicting no change", "least_change_taken_as_resolved": "57%"}, "mean bond length": {"bar": "missed, with an error in a change of 2.7% among films, against a bar of 2% and 22% for predicting no change", "least_change_taken_as_resolved": "4%"}, "mean coordination number": {"bar": "missed, with an error in a change of 13% (15% among films), against a bar of 10% and 69% for predicting no change", "least_change_taken_as_resolved": "17%"}}}, "atoms_in_the_cell": {"Ga": 22, "O": 65, "Sn": 16}, "density_g_per_cm3": 6.124, "youngs_modulus_gpa": 144.376, "mean_coordination": 5.289, "mean_bond_length_angstrom": 1.986, "formation_energy_ev_per_atom": -1.902, "static_dielectric_constant": 13.329, "refractive_index": 2.056, "bulk_modulus_gpa": 121.096, "shear_modulus_gpa": 55.474, "electronic_dielectric_constant": 4.065, "hse06_gap_between_levels_at_gamma_ev": 2.813, "failures": [], "structure_from_the_learned_potential": {"cubic_cell_side_angstrom": 10.683, "positions_angstrom": {"Ga": [[7.77, 10.166, 5.565], [7.293, 4.069, 9.087], [9.436, 2.156, 2.304], [9.048, 2.343, 6.812], [5.301, 6.056, 9.038], [10.099, 10.386, 10.434], [5.443, 4.958, 3.927], [7.308, 6.443, 1.083], [10.577, 0.258, 4.854], [3.168, 3.485, 2.046], [6.383, 1.727, 3.795], [2.069, 9.612, 9.649], [10.477, 5.289, 1.979], [4.057, 8.443, 0.903], [10.471, 4.794, 7.713], [0.829, 0.914, 7.93], [6.668, 3.47, 1.384], [3.003, 1.525, 5.685], [4.279, 0.377, 8.455], [7.01, 9.169, 1.357], [2.489, 9.115, 6.364], [1.699, 0.089, 2.12]], "O": [[7.034, 8.004, 10.573], [4.924, 1.623, 9.769], [1.253, 0.995, 6.148], [2.957, 9.869, 7.986], [4.423, 1.621, 6.937], [3.741, 7.627, 4.215], [8.258, 8.876, 6.828], [6.704, 6.117, 4.746], [0.636, 9.964, 3.387], [0.896, 3.898, 9.092], [6.541, 5.351, 10.267], [2.814, 7.186, 1.515], [1.206, 10.389, 0.434], [3.443, 7.562, 6.792], [1.556, 7.824, 9.824], [0.45, 6.986, 2.7], [9.999, 1.862, 8.462], [7.876, 7.947, 2.435], [10.55, 1.895, 3.729], [4.524, 5.433, 5.716], [3.462, 5.418, 8.666], [9.779, 4.608, 3.726], [6.043, 10.224, 8.43], [0.682, 8.976, 6.039], [4.355, 7.154, 10.232], [10.511, 3.548, 6.28], [9.072, 5.892, 6.904], [9.782, 8.916, 0.921], [5.252, 0.513, 3.083], [9.297, 0.662, 6.155], [3.93, 5.019, 2.901], [0.888, 6.284, 7.479], [7.641, 2.339, 2.614], [1.486, 4.438, 2.592], [2.651, 3.63, 6.981], [3.319, 10.323, 5.186], [7.89, 3.585, 5.88], [0.71, 5.687, 0.251], [9.427, 7.307, 4.811], [9.861, 3.656, 1.302], [5.85, 4.312, 7.967], [9.344, 7.697, 8.812], [5.998, 9.002, 5.178], [3.867, 9.957, 10.44], [7.388, 2.183, 7.98], [2.589, 2.647, 4.308], [6.711, 5.073, 2.284], [1.65, 5.516, 4.965], [2.659, 1.681, 1.658], [9.749, 1.317, 0.62], [9.097, 4.381, 8.993], [5.532, 3.201, 4.567], [8.872, 10.042, 4.039], [6.474, 0.164, 0.778], [3.121, 4.142, 0.176], [5.431, 8.53, 2.109], [3.298, 9.848, 2.213], [7.478, 2.799, 10.512], [9.096, 6.145, 0.901], [5.012, 2.744, 1.693], [2.375, 1.444, 8.925], [0.379, 10.052, 8.81], [6.743, 1.043, 5.452], [6.154, 7.225, 7.83], [8.401, 10.299, 9.559]], "Sn": [[2.846, 3.355, 8.967], [10.336, 7.328, 10.491], [0.836, 3.62, 4.467], [6.938, 0.985, 9.619], [6.041, 2.832, 6.521], [7.442, 8.664, 8.677], [2.411, 6.371, 3.284], [10.072, 3.019, 10.128], [2.6, 6.137, 10.468], [8.548, 5.413, 5.059], [4.538, 9.45, 3.791], [2.718, 5.636, 6.683], [5.348, 7.257, 5.927], [9.748, 8.444, 3.104], [4.473, 0.832, 1.104], [10.028, 7.706, 6.788]]}}, "structure_relaxed_by_dft": {"cubic_cell_side_angstrom": 10.665, "positions_angstrom": {"Ga": [[7.745, 10.15, 5.549], [7.3, 4.066, 9.074], [9.418, 2.13, 2.299], [9.032, 2.338, 6.793], [5.296, 6.031, 9.029], [10.082, 10.359, 10.405], [5.437, 4.965, 3.919], [7.286, 6.445, 1.102], [10.573, 0.244, 4.851], [3.161, 3.477, 2.069], [6.36, 1.732, 3.776], [2.067, 9.59, 9.613], [10.453, 5.277, 1.979], [4.045, 8.424, 0.896], [10.468, 4.786, 7.705], [0.81, 0.905, 7.904], [6.657, 3.488, 1.373], [3.006, 1.561, 5.682], [4.278, 0.361, 8.448], [6.996, 9.164, 1.361], [2.49, 9.096, 6.325], [1.685, 0.088, 2.112]], "O": [[7.009, 7.993, 10.553], [4.907, 1.65, 9.75], [1.253, 1.009, 6.123], [2.949, 9.85, 7.951], [4.427, 1.623, 6.94], [3.703, 7.632, 4.224], [8.233, 8.85, 6.811], [6.696, 6.135, 4.754], [0.638, 9.921, 3.381], [0.93, 3.875, 9.071], [6.525, 5.322, 10.288], [2.801, 7.16, 1.508], [1.205, 10.371, 0.416], [3.447, 7.548, 6.794], [1.554, 7.799, 9.803], [0.447, 6.975, 2.696], [9.97, 1.863, 8.458], [7.859, 7.921, 2.437], [10.553, 1.878, 3.718], [4.524, 5.417, 5.714], [3.457, 5.394, 8.648], [9.754, 4.594, 3.722], [6.038, 10.214, 8.412], [0.671, 8.979, 6.015], [4.348, 7.141, 10.205], [10.499, 3.539, 6.27], [9.056, 5.884, 6.898], [9.767, 8.894, 0.926], [5.24, 0.504, 3.063], [9.282, 0.645, 6.152], [3.919, 5.033, 2.9], [0.897, 6.285, 7.465], [7.628, 2.348, 2.609], [1.479, 4.431, 2.59], [2.665, 3.594, 6.964], [3.314, 10.328, 5.163], [7.874, 3.593, 5.87], [0.705, 5.653, 0.242], [9.424, 7.302, 4.805], [9.844, 3.64, 1.307], [5.838, 4.316, 7.964], [9.321, 7.68, 8.802], [5.978, 9.001, 5.174], [3.872, 9.95, 10.403], [7.375, 2.192, 7.967], [2.603, 2.663, 4.275], [6.698, 5.077, 2.311], [1.646, 5.505, 4.966], [2.644, 1.679, 1.646], [9.731, 1.304, 0.616], [9.106, 4.392, 9.002], [5.511, 3.204, 4.56], [8.837, 10.039, 4.005], [6.462, 0.177, 0.771], [3.128, 4.128, 0.185], [5.42, 8.497, 2.116], [3.283, 9.82, 2.195], [7.478, 2.793, 10.496], [9.074, 6.125, 0.901], [5.005, 2.745, 1.706], [2.353, 1.423, 8.917], [0.36, 10.006, 8.764], [6.725, 1.051, 5.443], [6.152, 7.21, 7.824], [8.382, 10.278, 9.538]], "Sn": [[2.886, 3.319, 8.959], [10.316, 7.303, 10.476], [0.835, 3.611, 4.457], [6.935, 0.996, 9.601], [6.029, 2.841, 6.508], [7.427, 8.651, 8.666], [2.396, 6.367, 3.282], [10.085, 3.019, 10.118], [2.594, 6.113, 10.443], [8.534, 5.418, 5.052], [4.522, 9.436, 3.778], [2.722, 5.613, 6.676], [5.343, 7.251, 5.929], [9.73, 8.434, 3.095], [4.461, 0.838, 1.097], [10.01, 7.703, 6.787]]}}, "run_times": ["r²SCAN response to a field in our DFT code, 4 runs (103 atoms): 26 to 30 s each on one H100."]}